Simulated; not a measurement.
{"formula": "Sr2AuSn", "space_group": "P4/mmm", "property": "plasma frequency and Fermi velocity", "method": {"name": "r²SCAN", "program": "The DFT code and BoltzTraP2 26.3.1", "known_error": "In our tests on 28 metals, its plasma frequencies missed the measured ones by 13% in the median and were mostly too high, most of all in the magnets Fe and FeSn, at 1.7 and 2.6 times the measured."}, "notes": ["BoltzTraP2 interpolated the bands from 405 irreducible k-points. The sums over the Fermi surface are at 300 K, without spin–orbit coupling. The plasma frequency is Drude's, unscreened. All electrons are taken to have one mean free path λ, which isn't calculated. Correlations that make electrons heavier are left out."], "values": {"plasma_frequency_eV": 4.93, "rms_fermi_velocity_1e5_m_per_s": 8.17, "resistivity_times_mean_free_path_1e-16_ohm_m2": 17.6, "lowest_plasma_frequency_eV": 2.75, "highest_plasma_frequency_eV": 5.72, "resistivity_times_mean_free_path_along_best_axis_1e-16_ohm_m2": 13.0, "resistivity_times_mean_free_path_along_worst_axis_1e-16_ohm_m2": 62.9}, "structure": {"cell": {"a": 3.799, "c": 8.353}, "sites": [["Sr", "2g", 0, 0, 0.2322], ["Au", "1c", 0.5, 0.5, 0], ["Sn", "1d", 0.5, 0.5, 0.5]], "relaxed_in": "r²SCAN", "starting_structure": "a calculated one from the Alexandria database"}, "ground_state": {"method": "r²SCAN", "program": "dft", "energy_above_hull_meV_per_atom": 72, "magnetic_order": "none"}, "notes_on_the_results": {"notes": ["The plasma frequency is 5.72 eV in the ab plane and 2.75 along c, with a root mean square of 4.93. On their own k-mesh, these sums have 0.42 states per eV and atom at the Fermi level.", "The resistivity times λ is 13.0 × 10⁻¹⁶ Ω m² in the ab plane and 62.9 along c, with a harmonic mean of 17.6."]}, "run_times": {"this_property": ["r²SCAN single point with band energies, 5 runs (4 atoms, 384 k-points): from 9 s (bands at 72 k-points) to 21 s (bands at 320 k-points) on 4 vCPUs (AMD EPYC), summing to 74 s.", "BoltzTraP2, band interpolation and Boltzmann transport, 3 runs (4 atoms, 4 bands): from 10 s (72 irreducible k-points) to 13 s (405 irreducible k-points) on 4 vCPUs (Intel Xeon), summing to 35 s.", "Together these used 7.3 vCPU-minutes."]}}